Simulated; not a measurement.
{"step": "Al(C2H5)Br* → AlBr* + C2H5*", "face": "Al₃Ta(110)", "about": "Part of a network of reactions for the thermal atomic layer deposition of Al3Ta on itself. The slab was cut from the crystal at rev-vdW-DF2's lattice (a = 3.846, c = 8.550 Å), and is 8.1 Å thick, with its lowest 57% of atoms held and Al outermost. In rev-vdW-DF2 it had the lowest surface energy of 23 endings of 9 low-index faces that aren't polar, each in its smallest cell, at chemical potentials midway between those of the film's equilibria with its two neighbouring solids. In rev-vdW-DF2's tests of this slab with Cl, CO and an adatom, a finer k-mesh than the energies' moved an energy of adsorption by up to 0.01 eV (0.7%), a wider cell (where the site was the same) by 0.01 eV (0.6%), and more held layers by 0.04 eV (2.3%), where the percentages are of those energies' mean size.", "method": "Plane-wave PAW DFT in our DFT code. rev-vdW-DF2 made the structures and vibrations, from starts that learned potentials proposed, and r²SCAN+rVV10, optB88-vdW and RPBE are single points on those structures. optB88-vdW is close kin to rev-vdW-DF2, so their agreement shows little, and RPBE has no dispersion, so it binds large fragments too weakly. A star marks what is adsorbed. Each fragment is alone in its cell on a clean face, where a film that grows is crowded and rough. Energies are electronic, with no zero-point energy unless they say so. The slab is Al66Ta18, with its lowest 48 atoms held, in a cell of 1.40 nm² by 25 Å, with a dipole correction. Its k-mesh is 2×2 shifted for structures and 3×3 for energies, which are extrapolated from a Gaussian smearing of 0.2 eV. Each energy had a search for lower electronic states. rev-vdW-DF2's also tested for a magnet, and the other methods have spin only where it found one. Wavenumbers are with the slab held still, so by the reduced mass the stretch of a bond to one of its atoms is too low, by up to about half where that atom is much the lighter. Reactants and products are each at their lowest found, and apart, from runs that aren't among those timed here. Atoms count as bonded within 1.22 times the sum of their covalent radii plus 0.1 Å, and hollows of different stacking aren't told apart.", "search": "The learned potential PET-MAD began 18 scans and 40 guesses with the bonds half made, and refined the lowest, which it also tried at 24 other places. Another learned potential climbed from 32 copies of the lowest tops. DFT tried 4 of the lowest paths, and a lower one may exist. Moves between sites and conformers are taken to be faster than the step. One calculator jumped between all these structures, which is the likely cause of any warning on its trajectory's energy.", "known_errors": ["Against 15 barriers of small molecules on Ru, Rh, Ir and NiAl, derived from measurements (three are those of functionals that match molecular beams, one of them RPBE), the mean absolute error was 0.41 eV (46% of the mean size) in rev-vdW-DF2, 0.50 (55%) in r²SCAN+rVV10, 0.35 (39%) in optB88-vdW and 0.16 (18%) in RPBE. On average rev-vdW-DF2 put the 7 from the gas 0.56 eV (77%) too low, the 5 splittings on the surface 0.29 eV (31%) too low and the 3 recombinations 0.28 eV (22%) too high. In rev-vdW-DF2, 29 differences between them of over 0.2 eV (0.87 on average) were 58% off, and 86% had the right sign. So rev-vdW-DF2 missed our pass mark (0.2 eV and 25%, with differences under 50% off and 85% right in sign). RPBE met it. Trends between faces are barely tested. No measured case had a halogen, a precursor or a large ligand, or was on Mo or a silicide.", "In all 26 whole reactions that were checked against tabulated enthalpies (of metal halides, carbonyls and RuO₄), all four methods put the way from the gaseous precursor to the film too far uphill, by a mean 1.6 to 1.9 eV a molecule (47% to 57% of the mean size). Their spread doesn't show this error, and how it's shared among the steps is unknown.", "A random 162 steps were searched again on PET-MAD alone, about three times as hard and from another seed. In rev-vdW-DF2 its top was over 0.1 eV lower (about 14% of a typical barrier) in 24, and that much higher in 11. Only 10 of the lower ones were converged saddles that lead to the products, and those were at most 0.5 eV lower.", "As a test of the program alone, VASP made r²SCAN+rVV10 single points on the same structures for 1099 steps of smaller fragments without spin. Its barriers differed from our DFT code's by a mean 0.004 eV (0.6% of their mean size), and by at most 0.03."], "outcome": "The top is a saddle that was converged on DFT's forces, with a negative curvature along its mode. DFT relaxations from its two sides gave the structures before and after it. Those could stop at 0.05 eV/Å, so either may be a shelf and no true minimum.", "top_above_the_reactants_eV": {"r²SCAN+rVV10": 0.92, "optB88-vdW": 0.83, "RPBE": 0.8}, "reaction_energy_eV": {"rev-vdW-DF2": 0.6, "r²SCAN+rVV10": 0.79, "optB88-vdW": 0.57, "RPBE": 0.59, "range": "0.22 eV, 35% of their mean size (0.22 eV without RPBE)", "signs": "agree"}, "rates": {"about": "By transition-state theory, at kT/h over the highest in free energy of the top and the two sides, with no tunnelling, diffusion or count of equivalent paths. Where two fragments meet, a constant is per site, and is to be multiplied by both coverages. The adsorbate's atoms vibrate harmonically on a rigid slab, with imaginary modes and those under 50 cm⁻¹ raised to that, which understates the entropy of what is loosely bound.", "°C": [200, 300, 400], "forward": {"rev-vdW-DF2_zero_point_change_to_the_top_eV": -0.02, "rev-vdW-DF2_prefactor_over_the_top_at_300_°C_per_s": "1.5e+12", "log10_rate_constant_per_s": {"rev-vdW-DF2": [3.4, 4.9, 6.0], "r²SCAN+rVV10": [2.6, 4.3, 5.4], "optB88-vdW": [3.5, 5.0, 6.1], "RPBE": [3.9, 5.3, 6.4], "range": [1.3, 1.0, 1.0], "range_without_RPBE": [0.9, 0.7, 0.7]}}, "backward": {"rev-vdW-DF2_zero_point_change_to_the_top_eV": -0.01, "rev-vdW-DF2_prefactor_over_the_top_at_300_°C_per_s": "1.8e+12", "log10_rate_constant_per_s": {"rev-vdW-DF2": [9.8, 10.2, 10.5], "r²SCAN+rVV10": [11.0, 11.2, 11.4], "optB88-vdW": [9.6, 10.1, 10.4], "RPBE": [10.1, 10.5, 10.8], "range": [1.4, 1.1, 1.0], "range_without_RPBE": [1.4, 1.1, 1.0]}}}, "in_rev-vdW-DF2": {"apart": {"Al(C2H5)Br*": "Al to 4 Al and 1 Ta; Br to 1 Al", "AlBr*": "Al to 4 Al and 1 Ta", "C2H5*": "C to 1 Al"}, "along_the_path": {"before": {"eV_against_the_top_on_the_structures_mesh": -0.82, "parting_Al1–C3_Å": 1.99, "bonded": "Al to 4 Al and 1 Ta; Br to 1 Al"}, "top": {"eV_against_the_top_on_the_structures_mesh": 0.0, "parting_Al1–C3_Å": 3.47, "bonded": "Al to 5 Al and 1 Ta; C to 1 Al"}, "after": {"eV_against_the_top_on_the_structures_mesh": -0.06, "parting_Al1–C3_Å": 3.67, "bonded": "Al to 5 Al and 1 Ta; C to 1 Al"}}, "at_the_top": {"bonds_to_the_slab_Å": {"Al1–Al(s)": [2.55, 2.68, 2.68, 2.97, 3.04], "Al1–Ta(s)": [3.24], "C3–Al(s)": [2.04]}, "own_bonds_Å": {"Al1–Br2": 2.31, "C3–H4": 1.1, "C3–H5": 1.11, "C3–C6": 1.53, "C6–H7": 1.11, "C6–H8": 1.1, "C6–H9": 1.1}, "bader_charge_e": -1.02, "bader_charges_e": {"Al1": 0.44, "Br2": -0.76, "C3": -0.61, "H4": -0.0, "H5": -0.03, "C6": 0.02, "H7": -0.07, "H8": -0.01, "H9": 0.0}, "work_function_eV": {"clean": 4.01, "with_it": 4.45}, "d_band_centre_of_the_bonded_atoms_when_clean_eV": 0.47, "largest_move_of_a_slab_atom_Å": 0.56, "wavenumbers_cm-1": "22 34 56 71 89 101 119 202 205 216 407 420 573 875 917 990 1123 1199 1356 1384 1410 1444 2837 2888 2934 2954 2982", "structure_Å": "Al1 0.00 0.00 1.16; Br2 0.36 0.33 3.42; C3 -1.41 -2.95 2.36; H4 -0.50 -2.81 2.97; H5 -1.58 -4.04 2.29; C6 -2.60 -2.26 3.02; H7 -3.54 -2.45 2.47; H8 -2.47 -1.16 3.07; H9 -2.77 -2.62 4.05; Ta(s) -2.23 0.02 -1.19; Al(s) 0.51 0.05 -1.34; Al(s) -0.89 -2.43 0.45; Al(s) 1.80 2.17 0.04; Al(s) 1.77 -2.10 0.03; Al(s) -0.89 2.25 0.02"}}, "doubts": ["Some of these results are doubtful; see the notes after them."], "notes_on_the_results": {"doubts": ["AlBr* moves an atom of the slab by 0.83 Å, so it doesn't simply lie on the face as that was cut.", "On a rigid slab the saddle has no imaginary mode, so its lowest one is left out of the rates."]}, "run_times": ["a search for a fragment's poses with the learned potential PET-MAD (93 atoms): 792 s on 16 vCPUs (Intel Xeon).", "a search for a step's saddles with the learned potential PET-MAD (93 atoms): 818 s on 16 vCPUs (AMD EPYC).", "rev-vdW-DF2 search for a saddle and its ends in our DFT code, with the learned potential PET-MAD choosing the steps, 2 runs (93 atoms): 1,002 to 1,643 s each on 16 vCPUs (AMD EPYC, Intel Xeon).", "rev-vdW-DF2 relaxation of a slab in our DFT code (84 atoms): 35 s on 16 vCPUs (AMD EPYC).", "rev-vdW-DF2 single point on a slab in our DFT code, with a search for lower electronic states, 3 runs (84 to 93 atoms): 18 to 345 s each on 16 vCPUs (AMD EPYC, Intel Xeon).", "r²SCAN+rVV10 single point on a slab in our DFT code, with a search for lower electronic states, 2 runs (84 to 93 atoms): 126 to 293 s each on 16 vCPUs (AMD EPYC, Intel Xeon).", "optB88-vdW single point on a slab in our DFT code, with a search for lower electronic states, 2 runs (84 to 93 atoms): 29 to 65 s each on 16 vCPUs (AMD EPYC, Intel Xeon).", "RPBE single point on a slab in our DFT code, with a search for lower electronic states, 2 runs (84 to 93 atoms): 28 to 38 s each on 16 vCPUs (AMD EPYC).", "searches for saddles and their ends with a learned potential, and not DFT (93 atoms): 72 s on one shared H100.", "rev-vdW-DF2 force constants of an adsorbate by finite differences in our DFT code, 2 runs (93 atoms): 955 to 1,260 s each on 16 vCPUs (Intel Xeon)."]}